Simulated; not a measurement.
{"formula": "SrMg2ZnGe", "space_group": "I4mm", "property": "optical response and colour of a metal", "method": {"name": "r²SCAN", "program": "dft", "known_error": "In our tests on 21 metals, its reflectance near 633 nm missed the measured one by 4 percentage points in the median, but by 19 to 28 in copper, TiN and AuAl₂, and in an earlier test by 38 in VN."}, "notes": ["The spectrum is that of independent particles, without local fields or spin–orbit coupling. The free electrons' damping isn't calculated, but taken as 0.1 eV. The transitions between bands are smeared by 0.1 eV, and their lifetimes, which would smooth peaks and dips, are left out.", "A reflectance is a flat surface's at normal incidence, and the colour is that of its mirror reflection in daylight. They and ε are means over polarisations. The film is free-standing and has that mean ε, and the sunlight is AM1.5G. The sphere is far smaller than the wavelength, and a value for a range is a mean over photon energy.", "The lowest plasmon is taken as the first energy at which ε₁ rises through zero with an ε₂ under 2, or under 5 if that zero is sharp. The strongest peak of energy loss can lie far higher. Over 8 eV ε₁ often grazes zero, so the plasmon can be many eV wide, and another zero could have counted. Its energy hasn't been tested against measurement."], "values": {"unscreened_plasma_energy_of_free_electrons_eV": 4.15, "least_unscreened_plasma_energy_over_polarisations_eV": 3.71, "polarisation_of_plasmon_and_onset": "across c", "lowest_plasmon_eV": 12.12, "interband_onset_eV": null, "reflectance_percent": {"450 nm": 51, "550 nm": 61, "633 nm": 60, "650 nm": 59}, "permittivity_at_633_nm": {"ε1": -2.4, "ε2": 29}, "interband_ε2": {"0.5 eV": 13, "0.75 eV": 9.6, "1 eV": 9.2, "1.25 eV": 11, "1.5 eV": 18, "2 eV": 27, "3 eV": 11, "5 eV": 4.9}, "plasmonic_quality_−ε1/ε2_at_633_nm": 0.08, "colour_CIELAB": {"L*": 82, "a*": -1, "b*": 9, "C*": 9}, "sunlight_absorbed_by_an_opaque_piece_percent": 46, "daylight_through_a_10_nm_film_percent": 23, "width_of_hyperbolic_range_eV": 0.0, "absorption_of_a_small_sphere_in_water_um2_per_um3": {"400 to 700 nm": 17, "700 to 1350 nm": 5.9}, "mean_interband_ε2_from_800_to_2500_nm": 11}, "structure": {"cell": {"a": 4.439, "c": 11.889}, "sites": [["Sr", "2a", 0, 0, 0], ["Mg", "4b", 0, 0.5, 0.2411], ["Zn", "2a", 0, 0, 0.39], ["Ge", "2a", 0, 0, 0.6012]], "relaxed_in": "r²SCAN", "starting_structure": "a calculated one from the Open Quantum Materials Database"}, "ground_state": {"method": "r²SCAN", "program": "dft", "energy_above_hull_meV_per_atom": 30, "magnetic_order": "none"}, "notes_on_the_results": {"notes": ["The free electrons' plasma energy is 4.15 eV (4.4 across c and 3.7 along c). The plasmon is given for light polarised across c, where the crystal conducts best. That polarisation's ε₁ first rises through zero at 1.07 eV, but with an ε₂ of 6.4 that is too damped to count as a plasmon. The lowest zero that is sharp, or has little loss, is the plasmon at 12.12 eV.", "Up to 8 eV, the mean ε₂ of the transitions between bands has local peaks of 32 at 1.8 eV and 13 at 3.6 eV. For light polarised across c, the ε₂ of the transitions between bands is already over 1 at 0.3 eV, the lowest energy that is looked at, so no onset is given. A clear window, in which it stays under 1 just above the plasmon, is looked for only where the plasmon lies under 5 eV.", "At 633 nm, by axis, ε is 3.7 + 25i across c and −15 + 36i along c. Depending on the polarisation, it reflects 55% across c and 70% along c, a contrast of 15 points.", "Between 0.5 and 5 eV, a small sphere of it in water absorbs with its most prominent peak at 1.00 eV, where its cross-section for each volume is 12 μm² per μm³ and ε is −3.1 + 6.4i for the polarisation that absorbs most. By 5 eV that cross-section has risen further, to 111. The sphere's plasmon needs ε₁ near −3.5 and a small ε₂.", "From 3.08 eV to 3.59 eV, ε₁ is negative for one polarisation and positive for another, and that is the widest of several such stretches. But to count as hyperbolic it has to be larger in size than ε₂ in both, and no such range is 0.05 eV wide. Within that stretch it comes nearest at 3.40 eV, where ε is 2.9 + 11i across c and −7.7 + 9.7i along c."]}, "run_times": {"this_property": ["r²SCAN single point with independent-particle optics (5 atoms, 512 k-points, 68 bands, k·p interpolation between the k-points): 49 s on 4 vCPUs (AMD EPYC)."]}}